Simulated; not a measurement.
{"formula": "ZnGeP2", "space_group": "I-42d", "property": "point defect", "of": {"defect": "interstitial Ge"}, "method": {"name": "HSE06 supercell at one k-point, with the atoms held where r²SCAN left them after a search in PBEsol, and corrected for its size", "program": "VASP 6.6.1, with our DFT code for the band gap and the permittivities, and pydefect 0.10.1 for the correction", "known_error": "This sort of defect wasn't checked systematically, but donors' levels deeper than 0.1 eV were 0.3 eV from measured ones on average, and anion vacancies' 0.5 eV."}, "notes": ["Charges from +4 to −4 were calculated, in a supercell of 48 atoms whose images lie 10.1 Å apart. There, at one mean-value k-point, away from Γ, VASP relaxed 31 defect structures with PBEsol, and then, with r²SCAN, the best at each charge that the defect held. A relaxation stops, often at its first step in the second functional, once it is predicted to gain under 4 meV more in the first or 8 meV in the second, and that gain is counted. One that runs out of steps may have up to 50 meV left. The size correction (after Kumagai and Oba) uses a static permittivity of 12.1 to 12.4 by axis.", "VASP then ran HSE06 on six of the defect's structures and on the perfect cell, with the atoms held. Those are the states that were stable in r²SCAN or might become so, and the hybrid hasn't tested any other charge. The valence-band top is the perfect cell's highest level, moved by r²SCAN's step from its k-point to the true top, and the gap of 1.9 eV is HSE06's by our DFT code.", "Each charge's spin was chosen in PBEsol, at a k-point that splits degenerate levels, so a higher one may be the true one. Only its likeliest places were calculated, so a lower one may have been missed. Only the nearest neighbours are listed, so longer bonds may be left out.", "The remaining notes are on the crystal's structure and ground state.", "The gap in r²SCAN is typically 20 to 30% too narrow, by our tests."], "caution": "Some of these results are doubtful; see the notes after them.", "values": {"host_band_gap_eV": 1.89, "stable_charges": [2, 0, -1, -2], "transition_levels": [{"charges": "+2/0", "above_valence_band_eV": 0.92, "below_conduction_band_eV": 0.97}, {"charges": "0/-1", "above_valence_band_eV": 1.69, "below_conduction_band_eV": 0.2}, {"charges": "-1/-2", "above_valence_band_eV": 1.7, "below_conduction_band_eV": 0.19}]}, "structure": {"cell": {"a": 5.447, "c": 10.73}, "sites": [["Zn", "4a", 0, 0, 0], ["Ge", "4b", 0, 0, 0.5], ["P", "8d", 0.2542, 0.25, 0.125]], "relaxed_in": "r²SCAN", "starting_structure": "a measured one from the Crystallography Open Database"}, "ground_state": {"method": "r²SCAN", "program": "our DFT code", "energy_above_hull_meV_per_atom": 0, "magnetic_order": "none"}, "notes_on_the_results": {"notes": ["As the Fermi level rises through the gap, the defect's charge goes from +2 to 0, then −1, then −2. (+2/0) lies 0.92 eV above the valence-band top and 0.97 eV below the conduction-band bottom. It takes more than one electron at once (negative U), and there the charge +1 lies 0.28 eV higher. (0/−1) lies 1.69 eV above the valence-band top and 0.20 eV below the conduction-band bottom. (−1/−2) lies 1.70 eV above the valence-band top and 0.19 eV below the conduction-band bottom.", "Counting from the valence-band top, the study from r²SCAN's energies, in the same gap, has (+2/0) at 0.83 eV; (0/−1) at 1.60 eV; (−1/−2) at 1.62 eV.", "At a charge of +2, it has 2 Zn at 2.50 Å, 6 P at 2.50 to 3.04 Å and 2 Ge at 2.70 Å. At a charge of 0, it has 2 P at 2.26 to 2.70 Å, 1 Ge at 2.39 Å and 2 Zn at 2.69 Å, and one P atom has moved 1.2 Å away from it. At a charge of −1, with one unpaired electron and 36% of the atoms' spin on one Ge, it has 2 P at 2.29 to 2.74 Å, 1 Ge at 2.33 Å and 2 Zn at 2.61 to 2.66 Å, and one P atom has moved 1.2 Å away from it. At a charge of −2, it has 2 P at 2.29 to 2.40 Å, 2 Ge at 2.32 to 2.71 Å and 1 Zn at 2.57 Å, and 2 P atoms have moved 0.9 to 1.0 Å off their sites.", "That near the conduction-band bottom, and at so high a charge, (−1/−2) may not lie in the gap at all, given the error of the correction for the cell's size.", "The charge −1 is stable by only 0.01 eV, which is within this method's error, so it may not be stable at all.", "The remaining notes are on the crystal's structure and ground state.", "Learned potentials relaxed some other structures of this formula and put them higher, and DFT didn't calculate them, so one may still be lower."]}, "run_times": {"this_property": ["Our DFT code, r²SCAN single point (8 atoms, 75 k-points): 3 s on 4 vCPUs (AMD EPYC).", "Our DFT code, HSE06 single point with band energies (8 atoms, 5×5×5 k-mesh, bands at 3 k-points): 34 s on 16 vCPUs (AMD EPYC).", "Our DFT code, r²SCAN single point with band energies (8 atoms, 147 k-points, bands at 4 k-points): 4 s on 4 vCPUs (AMD EPYC).", "Our DFT code, r²SCAN DFPT Γ-point phonons, permittivity and Born charges with their ground state (8 atoms, 5×5×5 k-mesh, 6×6×6 k-mesh for the field's response in a reduced basis): 2.2 min on 16 vCPUs (Intel Xeon).", "pydefect, finite-size charge corrections, 38 runs: 2 to 3 s each on 4 vCPUs, summing to 81 s.", "Its runs, timed or not, include those on the perfect crystal, and the semilocal search for the defect's structures."]}}